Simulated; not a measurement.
{"formula": "Fe2CuAl", "space_group": "I4/mmm", "property": "plasma frequency and Fermi velocity", "method": {"name": "r²SCAN", "program": "The DFT code and BoltzTraP2 26.3.1", "known_error": "In our tests on 28 metals, its plasma frequencies missed the measured ones by 13% in the median and were mostly too high, most of all in the magnets Fe and FeSn, at 1.7 and 2.6 times the measured."}, "notes": ["BoltzTraP2 interpolated the bands from 380 irreducible k-points. The sums over the Fermi surface are at 300 K, without spin–orbit coupling. The plasma frequency is Drude's, unscreened. All electrons are taken to have one mean free path λ, which isn't calculated. Correlations that make electrons heavier are left out.", "These are the figures of the magnetic order that is given, and can change much with that order.", "The remaining notes are on the crystal's structure and ground state.", "r²SCAN puts the magnetic metals Cr, Fe and Co too low in energy beside many of their compounds, so one that has been made can seem unstable, most of all where that element is among its competing phases.", "r²SCAN can give a metal moments that are too large, or that the real one lacks, and can choose the wrong order."], "values": {"plasma_frequency_eV": 6.14, "rms_fermi_velocity_1e5_m_per_s": 7.23, "resistivity_times_mean_free_path_1e-16_ohm_m2": 11.1, "lowest_plasma_frequency_eV": 5.92, "highest_plasma_frequency_eV": 6.57, "resistivity_times_mean_free_path_along_best_axis_1e-16_ohm_m2": 11.1, "resistivity_times_mean_free_path_along_worst_axis_1e-16_ohm_m2": 11.1, "spin_polarisation_of_current_percent": 63}, "structure": {"cell": {"a": 3.533, "c": 7.791}, "sites": [["Fe", "4d", 0, 0.5, 0.25], ["Cu", "2a", 0, 0, 0], ["Al", "2b", 0, 0, 0.5]], "relaxed_in": "r²SCAN", "starting_structure": "a calculated one from the Alexandria database"}, "ground_state": {"method": "r²SCAN", "program": "dft", "energy_above_hull_meV_per_atom": 49, "magnetic_order": "ferromagnetic"}, "notes_on_the_results": {"notes": ["The plasma frequency is 5.92 eV in the ab plane and 6.57 along c, with a root mean square of 6.14.", "The mean plasma frequency is 5.54 eV for the majority spin and 2.65 eV for the minority spin, which add in squares. In these sums the two spins have 0.13 and 0.21 states per eV and atom, with root-mean-square velocities of 10.6 and 3.96 × 10⁵ m/s. With one relaxation time, the current's spin polarisation is 63%, in favour of the majority spin."]}, "run_times": {"this_property": ["r²SCAN single point with band energies, 3 runs (4 atoms, 4,500 k-points, spin-polarised): from 9 s (bands at 153 k-points) to 14 s (bands at 380 k-points) on 16 vCPUs (AMD EPYC), summing to 34 s.", "BoltzTraP2, band interpolation and Boltzmann transport, 2 runs (4 atoms, 8 bands): 18 s (153 irreducible k-points) and 21 s (380 irreducible k-points) on 4 vCPUs (AMD EPYC).", "Together these used 12 vCPU-minutes."]}}